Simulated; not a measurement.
{"formula": "Sr6Sb2AsP", "space_group": "P2_1/c", "property": "electronic permittivity and Born charges", "method": {"name": "HSE06 perturbation theory, with the ions held, on the structure from r²SCAN+rVV10", "program": "dft", "known_error": "In our tests of HSE06 on 19 crystals without moments, the electronic permittivity was typically 2% from the measured one, and at worst 35% too low."}, "notes": ["The indices and the reflectance, at normal incidence, hold well below the gap and above the vibrations, and the polarisability is by Clausius and Mossotti's relation. A single permittivity is a mean over directions, and the single index and the reflectance follow from the mean electronic permittivity. The principal indices are listed lowest first, and the birefringence is their spread.", "Tensors have x along a and y in the plane of a and b, and a Born tensor is that of the atom at its site's listed position, with a row for each direction of the field. An element's sites are numbered in the structure's order.", "The structure's stability wasn't tested in HSE06.", "The values leave out spin–orbit coupling.", "The remaining notes are on the crystal's structure and ground state.", "The gap in r²SCAN+rVV10 is typically 20 to 30% too narrow, by our tests."], "caution": "Some of these results are doubtful; see the notes after them.", "values": {"electronic_permittivity": 7.05, "refractive_index": 2.66, "principal_refractive_indices": [2.63, 2.654, 2.684], "birefringence": 0.054, "reflectance_below_the_gap": 0.205, "electronic_polarisability_Å3_per_formula_unit": 58.7, "electronic_permittivity_tensor": [[6.92, 0, -0.01], [0, 7.2, 0], [-0.01, 0, 7.04]], "born_charges_e": [{"site": "Sr1", "mean": 2.13, "tensor": [[2.09, -0.03, -0.35], [-0.08, 2.27, -0.06], [-0.4, 0.01, 2.04]]}, {"site": "Sr2", "mean": 2.14, "tensor": [[2.1, 0.04, 0.34], [0.08, 2.27, -0.07], [0.41, 0, 2.04]]}, {"site": "Sr3", "mean": 2.02, "tensor": [[1.96, -0.33, 0.02], [-0.37, 1.92, 0], [0.01, 0.01, 2.18]]}, {"site": "Sb", "mean": -3.05, "tensor": [[-2.98, -0.12, 0], [0.11, -3.15, -0.01], [-0.01, -0.01, -3.03]]}, {"site": "As", "mean": -3.16, "tensor": [[-3.09, -0.14, 0.27], [0.22, -3.24, -0.14], [-0.17, -0.24, -3.14]]}, {"site": "P", "mean": -3.32, "tensor": [[-3.25, -0.15, -0.3], [0.22, -3.39, 0.18], [0.18, 0.28, -3.32]]}]}, "structure": {"cell": {"a": 7.85, "b": 8.362, "c": 13.678, "beta": 125}, "sites": [["Sr", "4e", 0.1308, 0.1908, 0.4391], ["Sr", "4e", 0.2513, 0.6953, 0.4381], ["Sr", "4e", 0.3758, 0.0548, 0.2524], ["Sb", "4e", 0.227, 0.074, 0.7498], ["As", "2a", 0, 0, 0], ["P", "2d", 0.5, 0, 0.5]], "relaxed_in": "r²SCAN+rVV10", "starting_structure": "a calculated one from the Alexandria database"}, "ground_state": {"method": "r²SCAN+rVV10", "program": "dft", "energy_above_hull_meV_per_atom": 10, "magnetic_order": "none"}, "notes_on_the_results": {"notes": ["Those differ slightly, which adds to the error of any difference between the runs, and can by itself fail a check.", "The field's k-mesh was a little too coarse. So HSE06's response is corrected by two thirds of the change that r²SCAN shows from that mesh to a converged one, since HSE06's electronic permittivity changed by about that share in our tests. Uncorrected, the mean electronic permittivity is 6.91.", "Where the gap without exact exchange is narrow or closed, as it is here, HSE06's electronic permittivity can be far off."]}, "run_times": {"this_property": ["HSE06 single point (20 atoms, 12 k-points): 52 s on 16 vCPUs (Intel Xeon).", "HSE06 DFPT permittivity and Born charges with their ground state (20 atoms, 12 k-points): 40 min on 32 vCPUs (Intel Xeon).", "r²SCAN DFPT permittivity and Born charges with their ground state (20 atoms, 12 k-points): 3.6 min on 16 vCPUs (Intel Xeon).", "r²SCAN DFPT permittivity and Born charges with their ground state (20 atoms, 36 k-points, further k-points of its own for the field's response): 2.6 min on 16 vCPUs (Intel Xeon).", "Together these used 23 vCPU-hours."]}}